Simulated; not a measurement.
{"material": "amorphous SiO₂/largely crystalline HfO₂ with an oxide layer of 75% P and 25% Ba", "family": "dipole layers between amorphous silica and largely crystalline hafnia", "design": {"dopant": "P", "codopant": "Ba", "share": 25}, "added_cations_1e14_per_cm2": {"Ba": 1.81, "P": 5.44}, "method": "Learned potentials made this structure. NEP89 quenched the two films, and PET-MAD relaxed them, and then, with every mass set to 25 u, melted the middle of the stack at 5000 K, held it at 3200 K for 4.5 ps, cooled it to 1400 K in 9 ps and then to 100 K, and relaxed it. r²SCAN at 500 eV (PAW, Γ point, dipole correction) then relaxed it for up to 12 steps, towards 0.12 eV/Å. Atoms tagged 0 stayed where the potentials put them, and those tagged 2 moved as one body. The undoped stacks' and crystalline oxides' values were calculated beforehand in the DFT code, with the same PAW files. A threshold shift is the vacuum step of a blank, which is the same stack with a layer of HfO₂, less this stack's. In trials with P alone, no chain of bonds joined the silica to the hafnia in 3 of 16 cells. The shift of such a cell is that of two separate faces with the oxide between them, and not of a bonded gate stack.", "check_against_measurements": "This method missed its check: for six elements, differences between mean shifts were 0.32 V off, where 0.25 was allowed and predicting no change gives 0.44. That supports a large change's direction, and not its size. The other quantities are unchecked. No measured shift was compared for Ba. No measured shift was compared for P.", "limits": "There is no silicon channel, gate metal or fixed charge, and the layer was put at the interface by hand. The potentials have no explicit long-range electrostatics. PET-MAD's energies favour large dipoles more than r²SCAN's do, so it probably exaggerates differences between layers. The slab's free faces can set its gap. The melt's height is fixed by an assumed volume for each oxide, which the added thickness mostly repeats.", "note": "This is one small glass. Its step scatters from glass to glass by 0.6 to 1.2 V, depending on the layer, so only the mean of many is a prediction. A state's shares are as the DFT code divides it among the atoms, and another division would give other shares.", "zero_of_the_shifts": "The blank only adds HfO₂ to HfO₂, which should shift nothing, yet its vacuum step lies 0.26 ± 0.05 V from that of the stack with no layer, for an unknown cause. So the zero of these shifts is unsure by about that much, and those from the blank were mostly more negative than the measured ones.", "threshold_shift_of_all_cells_V": {"mean": -0.817, "standard_error": 0.097, "cells": 127, "mean_from_the_stack_with_no_layer": -0.553}, "r2SCAN": {"vacuum_step_hafnia_less_silica_eV": -0.586, "slab_gap_eV": 3.737, "highest_filled_state_shares": {"Si": 0.0, "O": 0.95, "Hf": 0.05, "P": 0.0, "Ba": 0.0}, "lowest_empty_state_shares": {"Si": 0.0, "O": 0.41, "Hf": 0.59, "P": 0.0, "Ba": 0.0}, "threshold_shift_V": -0.266, "largest_force_left_eV_per_angstrom": 0.107, "dopants": {"Ba": {"effective_coordination_number": 5.47, "oxygen_bond_angstrom": 2.681, "share_of_its_oxygens_on_Si": 0.15, "share_of_its_oxygens_on_Hf": 0.31}, "P": {"effective_coordination_number": 3.89, "oxygen_bond_angstrom": 1.537, "share_of_its_oxygens_on_Si": 0.0, "share_of_its_oxygens_on_Hf": 0.64}}, "Si_O_Si_bridges": 48, "oxygens_on_one_Si": 0, "O_O_bonds": 0}, "structure_from_the_learned_potentials": {"cell_angstrom": [10.5, 10.5, 30.0], "elements": "Si O Si O O O O O O Si O O O O Si Si O Si O Si O O O O Si O Si Si O O Si O O Si Si Si O O O Si O Si O O O Si Si Si Si O O O O O O O O O O O Si Si O O Si O O Si O O O O O O O Hf Hf O O Hf O O O Hf O O Hf O Hf O O Hf O Hf O O Hf Hf O O Hf O O Hf O O O O Hf Hf Hf O O O O O Hf O Hf O O O O O O O O Hf Hf O O O Hf Hf Hf O O O O O O Hf Hf O O O O O O O O O P O O O Ba O O O O O P P P P O P Ba", "tags": "0001010000110101000111100111100111110110010100100001100100011101111000111121211111212121212121111122121121212222111221222221121112212212122212221111111111111111111111111", "positions_angstrom": [[9.522, 5.212, 6.27], [1.116, 10.161, 7.481], [8.882, 2.516, 6.264], [1.483, 9.862, 11.574], [2.77, 6.05, 5.438], [8.15, 2.982, 12.217], [8.828, 3.955, 5.487], [6.67, 3.954, 8.836], [2.35, 8.626, 5.556], [1.227, 9.735, 5.891], [0.385, 7.583, 12.347], [9.143, 5.528, 12.33], [7.623, 1.512, 5.996], [4.563, 8.32, 9.895], [9.323, 7.994, 6.21], [3.377, 4.429, 9.013], [2.025, 3.406, 5.176], [4.542, 7.228, 8.721], [2.175, 1.933, 7.226], [2.648, 0.401, 11.037], [8.577, 1.184, 10.368], [0.757, 1.881, 9.367], [2.331, 1.927, 11.426], [5.944, 7.46, 7.902], [6.15, 8.318, 6.522], [4.035, 10.288, 11.601], [9.383, 7.061, 11.855], [10.262, 8.04, 9.26], [2.752, 0.287, 9.406], [8.635, 5.38, 7.638], [1.447, 2.0, 5.769], [7.4, 9.331, 10.288], [6.173, 2.092, 10.755], [7.192, 9.209, 11.896], [9.219, 4.054, 11.596], [1.314, 2.872, 10.566], [1.71, 0.561, 5.048], [4.264, 3.118, 9.323], [5.776, 8.495, 12.232], [3.375, 7.465, 6.006], [9.518, 6.581, 5.428], [7.525, 1.635, 11.532], [7.717, 8.217, 6.102], [4.239, 5.766, 9.377], [3.365, 7.484, 7.632], [2.111, 4.739, 6.152], [1.573, 8.241, 11.413], [8.258, 4.146, 8.613], [6.875, 0.624, 7.163], [3.033, 4.495, 7.447], [9.944, 7.774, 7.716], [7.256, 0.267, 12.415], [0.202, 3.413, 11.609], [5.924, 9.937, 6.615], [8.842, 2.826, 7.861], [9.926, 9.584, 9.619], [4.935, 7.755, 5.551], [0.576, 4.932, 6.65], [10.242, 9.147, 5.522], [1.271, 7.806, 9.862], [8.491, 10.296, 9.548], [5.792, 2.66, 9.28], [5.98, 1.523, 8.155], [9.325, 7.121, 10.237], [4.379, 8.707, 11.44], [8.916, 4.337, 10.046], [8.374, 8.21, 12.493], [1.67, 0.915, 8.378], [10.326, 1.927, 5.892], [8.086, 10.448, 8.008], [2.051, 4.187, 9.93], [3.066, 7.839, 11.933], [1.498, 0.781, 14.37], [1.949, 5.922, 21.309], [1.486, 4.722, 24.947], [10.434, 2.106, 20.57], [8.491, 6.167, 23.417], [1.704, 9.19, 16.848], [8.526, 1.439, 21.241], [8.844, 5.453, 19.388], [5.002, 2.11, 17.337], [1.503, 3.175, 21.028], [6.734, 2.331, 22.941], [5.766, 5.264, 19.766], [1.48, 2.278, 24.884], [1.597, 8.562, 20.251], [3.235, 3.574, 24.524], [0.549, 1.499, 18.785], [6.736, 3.581, 24.528], [6.954, 9.302, 19.341], [4.989, 9.972, 24.944], [3.103, 4.153, 21.157], [10.233, 7.574, 22.926], [0.426, 2.972, 17.586], [7.431, 4.04, 20.119], [0.951, 0.487, 21.303], [10.384, 9.245, 21.169], [3.208, 7.337, 20.492], [6.739, 10.301, 23.131], [8.492, 9.979, 24.942], [6.7, 2.228, 20.683], [3.239, 5.045, 23.132], [9.811, 9.561, 19.214], [6.518, 9.233, 21.259], [10.236, 10.3, 23.12], [4.651, 5.965, 21.345], [3.234, 2.324, 22.936], [9.678, 8.256, 16.967], [4.989, 0.915, 23.422], [10.239, 8.828, 24.51], [1.487, 0.912, 23.409], [10.228, 2.328, 22.93], [10.093, 6.93, 19.68], [3.318, 4.677, 19.117], [8.477, 9.138, 21.573], [8.487, 2.286, 24.893], [4.989, 6.163, 23.42], [4.667, 6.881, 18.952], [3.24, 8.826, 24.514], [6.749, 7.579, 22.935], [3.243, 7.572, 22.931], [3.241, 10.297, 23.123], [4.983, 4.724, 24.952], [9.894, 3.717, 19.284], [5.582, 0.626, 21.268], [1.489, 7.531, 24.879], [4.993, 3.437, 20.674], [8.318, 9.39, 17.833], [0.598, 8.112, 18.408], [8.499, 7.535, 24.892], [6.738, 5.052, 23.138], [4.178, 8.52, 16.507], [8.487, 0.919, 23.415], [1.488, 6.158, 23.413], [5.239, 8.648, 18.375], [4.982, 2.281, 24.897], [7.285, 6.505, 20.191], [4.994, 7.532, 24.89], [8.488, 4.729, 24.948], [10.238, 5.045, 23.128], [4.702, 8.711, 20.56], [6.744, 8.829, 24.52], [10.234, 3.575, 24.52], [1.49, 9.972, 24.934], [2.252, 6.842, 18.503], [7.019, 5.93, 15.435], [7.145, 1.999, 16.173], [9.44, 2.852, 16.24], [3.623, 9.965, 18.323], [1.893, 2.318, 16.328], [8.616, 5.784, 17.436], [6.96, 7.687, 17.311], [6.275, 1.368, 17.42], [3.391, 0.322, 15.918], [3.547, 2.306, 14.427], [8.818, 1.222, 14.376], [10.384, 9.5, 14.631], [6.35, 10.348, 17.126], [9.034, 0.426, 16.702], [6.264, 5.237, 17.718], [3.448, 5.465, 16.687], [7.066, 1.59, 18.72], [8.653, 1.621, 15.789], [2.536, 1.509, 15.181], [7.207, 6.167, 16.89], [2.629, 5.426, 17.922], [1.249, 4.806, 17.662], [3.181, 9.614, 16.883], [5.102, 4.026, 15.483]]}, "structure_after_r2SCAN": {"cell_angstrom": [10.5, 10.5, 30.0], "elements": "Si O Si O O O O O O Si O O O O Si Si O Si O Si O O O O Si O Si Si O O Si O O Si Si Si O O O Si O Si O O O Si Si Si Si O O O O O O O O O O O Si Si O O Si O O Si O O O O O O O Hf Hf O O Hf O O O Hf O O Hf O Hf O O Hf O Hf O O Hf Hf O O Hf O O Hf O O O O Hf Hf Hf O O O O O Hf O Hf O O O O O O O O Hf Hf O O O Hf Hf Hf O O O O O O Hf Hf O O O O O O O O O P O O O Ba O O O O O P P P P O P Ba", "tags": "0001010000110101000111100111100111110110010100100001100100011101111000111121211111212121212121111122121121212222111221222221121112212212122212221111111111111111111111111", "positions_angstrom": [[9.522, 5.212, 6.27], [1.116, 10.161, 7.481], [8.882, 2.516, 6.264], [1.535, 9.869, 11.564], [2.77, 6.05, 5.438], [8.17, 2.989, 12.253], [8.828, 3.955, 5.487], [6.67, 3.954, 8.836], [2.35, 8.626, 5.556], [1.227, 9.735, 5.891], [0.448, 7.575, 12.307], [9.171, 5.529, 12.322], [7.623, 1.512, 5.996], [4.588, 8.315, 9.89], [9.323, 7.994, 6.21], [3.383, 4.425, 9.013], [2.025, 3.406, 5.176], [4.542, 7.228, 8.721], [2.175, 1.933, 7.226], [2.697, 0.422, 11.036], [8.588, 1.212, 10.358], [0.756, 1.883, 9.357], [2.356, 1.947, 11.407], [5.944, 7.46, 7.902], [6.15, 8.318, 6.522], [4.106, 10.314, 11.527], [9.423, 7.071, 11.868], [10.272, 8.05, 9.262], [2.761, 0.304, 9.397], [8.635, 5.38, 7.638], [1.447, 2.0, 5.769], [7.408, 9.373, 10.321], [6.2, 2.1, 10.76], [7.243, 9.229, 11.94], [9.237, 4.058, 11.6], [1.322, 2.872, 10.555], [1.71, 0.561, 5.048], [4.274, 3.119, 9.32], [5.812, 8.517, 12.238], [3.375, 7.465, 6.006], [9.518, 6.581, 5.428], [7.551, 1.642, 11.547], [7.717, 8.217, 6.102], [4.24, 5.766, 9.372], [3.365, 7.484, 7.632], [2.111, 4.739, 6.152], [1.617, 8.247, 11.37], [8.258, 4.146, 8.613], [6.875, 0.624, 7.163], [3.033, 4.495, 7.447], [9.944, 7.774, 7.716], [7.333, 0.292, 12.462], [0.211, 3.409, 11.594], [5.924, 9.937, 6.615], [8.842, 2.826, 7.861], [9.933, 9.595, 9.613], [4.935, 7.755, 5.551], [0.576, 4.932, 6.65], [10.242, 9.147, 5.522], [1.304, 7.836, 9.819], [8.497, 10.312, 9.557], [5.801, 2.657, 9.289], [5.98, 1.523, 8.155], [9.364, 7.118, 10.241], [4.428, 8.732, 11.433], [8.908, 4.321, 10.05], [8.404, 8.198, 12.473], [1.67, 0.915, 8.378], [10.326, 1.927, 5.892], [8.086, 10.448, 8.008], [2.05, 4.19, 9.914], [3.106, 7.867, 11.924], [2.812, 0.589, 14.062], [3.259, 6.028, 21.256], [2.782, 4.859, 24.887], [11.723, 2.241, 20.453], [9.787, 6.304, 23.357], [2.979, 9.074, 16.617], [9.83, 1.554, 21.172], [10.056, 5.454, 19.1], [6.18, 2.142, 17.219], [2.756, 3.335, 20.936], [8.03, 2.468, 22.881], [7.05, 5.367, 19.713], [2.775, 2.416, 24.824], [2.809, 8.587, 20.199], [4.53, 3.711, 24.463], [1.862, 1.537, 18.699], [8.032, 3.718, 24.468], [8.219, 9.38, 19.274], [6.285, 10.11, 24.884], [4.398, 4.242, 21.129], [11.529, 7.711, 22.866], [1.696, 2.926, 17.419], [8.706, 4.108, 20.023], [2.241, 0.633, 21.228], [11.671, 9.414, 21.111], [4.497, 7.432, 20.417], [8.035, 10.438, 23.07], [9.788, 10.116, 24.882], [7.986, 2.336, 20.628], [4.535, 5.182, 23.072], [11.071, 9.588, 19.157], [7.8, 9.346, 21.197], [11.531, 10.437, 23.06], [5.954, 6.099, 21.287], [4.53, 2.461, 22.876], [10.933, 8.348, 16.903], [6.285, 1.053, 23.362], [11.535, 8.965, 24.45], [2.782, 1.05, 23.349], [11.524, 2.465, 22.87], [11.409, 6.806, 19.362], [4.694, 4.764, 19.1], [9.76, 9.255, 21.515], [9.783, 2.423, 24.833], [6.285, 6.3, 23.36], [5.95, 6.982, 18.878], [4.536, 8.963, 24.454], [8.045, 7.716, 22.875], [4.538, 7.71, 22.871], [4.537, 10.434, 23.063], [6.279, 4.862, 24.892], [11.099, 3.708, 19.05], [6.867, 0.732, 21.214], [2.784, 7.668, 24.819], [6.303, 3.549, 20.691], [9.584, 9.467, 17.779], [1.88, 8.152, 18.326], [9.794, 7.672, 24.832], [8.034, 5.189, 23.078], [5.507, 8.514, 16.373], [9.783, 1.057, 23.355], [2.784, 6.296, 23.353], [6.504, 8.744, 18.293], [6.278, 2.418, 24.837], [8.613, 6.568, 20.044], [6.29, 7.669, 24.83], [9.784, 4.866, 24.888], [11.534, 5.183, 23.068], [5.965, 8.834, 20.481], [8.04, 8.966, 24.46], [11.53, 3.712, 24.459], [2.786, 10.11, 24.874], [3.515, 6.836, 18.408], [8.102, 6.071, 15.306], [8.35, 2.081, 16.106], [10.669, 2.897, 16.061], [4.78, 9.923, 18.161], [2.967, 2.103, 16.056], [9.869, 5.867, 17.134], [8.216, 7.773, 17.225], [7.472, 1.441, 17.342], [4.64, 0.25, 15.723], [4.741, 2.267, 14.265], [9.912, 1.215, 14.267], [11.527, 9.492, 14.614], [7.58, 10.422, 17.059], [10.255, 0.515, 16.622], [7.577, 5.308, 17.652], [4.794, 5.487, 16.645], [8.239, 1.698, 18.644], [9.838, 1.679, 15.673], [3.752, 1.378, 14.94], [8.418, 6.265, 16.744], [3.972, 5.43, 17.876], [2.677, 4.654, 17.608], [4.439, 9.544, 16.697], [6.325, 4.03, 15.324]]}, "run_times": ["melt and quench of 2 cells with the learned potential PET-MAD, 64 runs (169 atoms): 2,009 to 7,471 s each on 4 vCPUs (AMD EPYC, Intel Xeon).", "r²SCAN relaxation, 128 runs (169 atoms): 152 to 1,384 s each on 16 vCPUs (AMD EPYC, Intel Xeon).", "HSE06 single point, 4 runs (169 atoms): 619 to 763 s each on 16 vCPUs (AMD EPYC)."]}